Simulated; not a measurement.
{"material": "amorphous Hf₄₉Y₄₀La₁₁ oxide", "family": "amorphous high-κ oxides", "design": {"base": "Hf", "second": "Y", "second_percent": 40, "third": "La", "third_percent": 11, "fourth": null, "fourth_percent": 0, "nitrogen": 0}, "nominal_atomic_percent": {"Hf": 17.85, "La": 4.01, "O": 63.57, "Y": 14.57}, "method": "One cell of this glass, which learned potentials quenched from the melt and DFT then relaxed. One cell's values scatter about the glass's. Springs kept the hot anions from pairing. So fast a quench leaves more disorder than a real glass has, and the composition may really crystallise or unmix. VASP then calculated the cells in r²SCAN+rVV10 at one k-point, without spin. A cell counts as relaxed if no force is over 0.15 eV/Å. A learned potential proposes how the ions follow a strain or a field, and directions in which it slides are pinned. That can leave one cell's modulus a fifth too high. The moduli are Voigt's averages, an upper bound. Neighbours are counted within 1.32 times the cation's usual distance to its three nearest anions, and their means are over the cations. The mean bond length averages each kind of bond's median. The formation energy is from the elements' crystals and molecules, whose runs had their own cutoff and k-meshes, with no correction. The electrons' responses are plain r²SCAN's. The spectrum is of independent electrons on a finer mesh, with the empty bands raised by HSE06's shift. Tauc's line is fitted where α is 30,000 to 200,000 per cm, and no gap is given where it ends well below the cells' lowest transitions. The index is at 633 nm, from ε∞ in a finite field, with that spectrum's dispersion.", "check_against_measurements": {"summary": "Against measurements on dense films and bulk glasses of oxides and oxynitrides, this method's mean error, and its root-mean-square error in a change, were: density 1% low and 5% (45 cases); Young's modulus 18% low and 21% (29 cases); index 1% high and 3% (34 cases); dielectric constant κ 3% low and 37% (76 cases); Tauc gap 13% low and 23% (31 cases, and 1 with no value). Over amorphous materials of all sorts, they were 1% high and 2% for 50 bond lengths, and 1% high and 13% for 53 coordination numbers. No formation energy or thermal conductivity was compared.", "properties": {"density": {"bar": "met", "least_change_taken_as_resolved": "12%"}, "Young's modulus": {"bar": "missed, with an error in a change of 21% (23% among films), against a bar of 11% and 64% for predicting no change", "least_change_taken_as_resolved": "26%"}, "refractive index": {"bar": "missed, with an error in a change of 4.1% among films, against a bar of 3.5% and 19% for predicting no change", "least_change_taken_as_resolved": "7%"}, "dielectric constant κ": {"bar": "missed, with an error in a change of 37% (45% among films), against a bar of 15% and 90% for predicting no change", "least_change_taken_as_resolved": "57%"}, "Tauc gap": {"bar": "missed, with an error in a change of 23%, against a bar of 9% and 39% for predicting no change", "least_change_taken_as_resolved": "26%"}, "mean bond length": {"bar": "missed, with an error in a change of 2.7% among films, against a bar of 2% and 22% for predicting no change", "least_change_taken_as_resolved": "4%"}, "mean coordination number": {"bar": "missed, with an error in a change of 13% (15% among films), against a bar of 10% and 69% for predicting no change", "least_change_taken_as_resolved": "17%"}}}, "atoms_in_the_cell": {"Hf": 17, "La": 4, "O": 61, "Y": 14}, "density_g_per_cm3": 7.407, "youngs_modulus_gpa": 125.887, "mean_coordination": 6.4, "mean_bond_length_angstrom": 2.249, "formation_energy_ev_per_atom": -3.789, "static_dielectric_constant": 19.859, "refractive_index": 2.043, "tauc_gap_ev": 5.541, "bulk_modulus_gpa": 123.371, "shear_modulus_gpa": 47.328, "electronic_dielectric_constant": 4.056, "hse06_gap_between_levels_at_gamma_ev": 5.26, "failures": [], "structure_from_the_learned_potential": {"cubic_cell_side_angstrom": 10.944, "positions_angstrom": {"Hf": [[9.816, 3.168, 4.49], [8.113, 8.18, 0.566], [1.376, 6.199, 6.82], [7.082, 0.715, 3.908], [4.218, 6.203, 5.139], [8.815, 5.461, 9.792], [9.092, 6.051, 5.941], [1.557, 1.009, 2.892], [0.055, 0.915, 10.535], [8.968, 0.12, 6.732], [1.635, 0.296, 6.205], [4.665, 6.572, 1.487], [10.428, 7.12, 2.455], [7.497, 2.462, 1.317], [9.374, 10.758, 1.991], [5.887, 4.21, 10.179], [2.79, 2.754, 0.472]], "La": [[3.534, 3.415, 7.667], [4.967, 10.217, 1.261], [5.102, 10.705, 6.474], [7.617, 0.342, 9.77]], "O": [[9.456, 2.141, 6.209], [0.515, 7.222, 0.576], [5.869, 4.843, 1.263], [7.792, 10.242, 5.33], [6.506, 7.548, 1.932], [8.896, 6.291, 1.125], [9.854, 1.4, 8.977], [2.762, 9.958, 7.276], [8.582, 9.679, 8.149], [4.34, 1.282, 7.959], [1.795, 4.534, 1.124], [6.687, 9.122, 10.499], [0.372, 10.738, 1.588], [6.283, 2.23, 10.698], [8.903, 6.816, 4.038], [3.742, 6.627, 10.637], [5.403, 9.003, 7.958], [3.507, 9.399, 10.387], [1.539, 4.686, 8.13], [3.621, 4.139, 5.253], [3.759, 5.753, 3.049], [2.12, 6.586, 4.961], [9.111, 1.093, 3.632], [8.983, 8.813, 2.352], [3.026, 2.552, 2.549], [1.628, 2.03, 9.746], [5.843, 3.891, 8.176], [3.597, 6.254, 7.127], [1.025, 10.693, 4.379], [7.392, 1.06, 7.634], [10.536, 7.187, 6.835], [10.633, 4.57, 10.062], [8.779, 3.564, 2.626], [6.078, 6.076, 4.379], [9.319, 1.621, 0.724], [9.226, 9.978, 0.051], [8.075, 3.96, 10.875], [6.197, 1.798, 5.384], [1.53, 7.385, 8.579], [0.68, 2.69, 3.831], [6.802, 6.043, 9.675], [0.981, 8.261, 2.939], [9.056, 7.499, 9.688], [2.899, 10.576, 2.399], [10.851, 5.239, 2.951], [0.894, 2.092, 1.148], [3.722, 8.277, 2.029], [0.934, 10.179, 9.893], [4.578, 8.218, 5.06], [5.777, 10.219, 3.64], [3.805, 1.074, 0.227], [10.852, 10.372, 6.938], [8.202, 4.343, 5.115], [10.853, 4.663, 5.813], [3.84, 3.918, 10.12], [7.587, 7.275, 6.401], [8.845, 4.758, 7.858], [7.336, 0.344, 1.724], [3.356, 0.794, 5.052], [1.494, 2.071, 6.987], [6.252, 2.377, 2.885]], "Y": [[6.806, 8.215, 4.392], [10.818, 3.212, 7.927], [1.932, 4.638, 3.471], [7.162, 7.951, 8.397], [10.665, 8.789, 8.549], [7.34, 3.127, 6.865], [4.441, 2.487, 4.162], [3.696, 7.949, 8.718], [10.49, 3.867, 1.198], [2.999, 0.249, 9.283], [1.775, 9.006, 0.873], [7.483, 5.386, 2.869], [2.745, 8.959, 3.952], [1.669, 5.748, 10.249]]}}, "structure_relaxed_by_dft": {"cubic_cell_side_angstrom": 10.922, "positions_angstrom": {"Hf": [[9.788, 3.14, 4.459], [8.099, 8.152, 0.558], [1.355, 6.188, 6.792], [7.074, 0.713, 3.9], [4.214, 6.197, 5.134], [8.796, 5.446, 9.775], [9.083, 6.032, 5.936], [1.55, 1.01, 2.897], [0.043, 0.912, 10.513], [8.964, 0.121, 6.736], [1.638, 0.282, 6.187], [4.664, 6.564, 1.483], [10.401, 7.1, 2.455], [7.487, 2.448, 1.307], [9.362, 10.714, 1.993], [5.867, 4.199, 10.158], [2.762, 2.76, 0.475]], "La": [[3.525, 3.435, 7.642], [4.959, 10.21, 1.255], [5.104, 10.678, 6.444], [7.576, 0.32, 9.741]], "O": [[9.438, 2.135, 6.198], [0.5, 7.203, 0.567], [5.841, 4.824, 1.262], [7.793, 10.226, 5.314], [6.506, 7.513, 1.941], [8.891, 6.255, 1.115], [9.818, 1.366, 8.936], [2.769, 9.912, 7.248], [8.561, 9.647, 8.132], [4.324, 1.287, 7.932], [1.776, 4.533, 1.125], [6.66, 9.099, 10.497], [0.374, 10.713, 1.579], [6.276, 2.216, 10.657], [8.883, 6.792, 4.026], [3.727, 6.639, 10.616], [5.412, 9.012, 7.956], [3.51, 9.398, 10.353], [1.531, 4.683, 8.116], [3.604, 4.13, 5.249], [3.754, 5.76, 3.048], [2.125, 6.602, 4.949], [9.117, 1.113, 3.621], [8.956, 8.78, 2.363], [3.016, 2.569, 2.546], [1.597, 2.056, 9.734], [5.834, 3.912, 8.153], [3.588, 6.23, 7.118], [1.0, 10.654, 4.367], [7.364, 1.05, 7.607], [10.507, 7.2, 6.815], [10.606, 4.546, 10.023], [8.765, 3.552, 2.606], [6.071, 6.04, 4.384], [9.286, 1.591, 0.711], [9.214, 9.932, 0.059], [8.05, 3.946, 10.852], [6.191, 1.805, 5.369], [1.519, 7.367, 8.559], [0.701, 2.68, 3.868], [6.786, 6.043, 9.682], [0.99, 8.23, 2.925], [9.039, 7.477, 9.661], [2.886, 10.557, 2.389], [10.822, 5.219, 2.966], [0.874, 2.093, 1.166], [3.733, 8.273, 2.024], [0.937, 10.161, 9.879], [4.586, 8.203, 5.067], [5.741, 10.22, 3.661], [3.782, 1.086, 0.22], [10.846, 10.348, 6.944], [8.195, 4.325, 5.09], [10.848, 4.68, 5.814], [3.824, 3.926, 10.098], [7.572, 7.257, 6.375], [8.822, 4.763, 7.826], [7.329, 0.331, 1.743], [3.322, 0.794, 5.008], [1.499, 2.043, 6.997], [6.236, 2.37, 2.871]], "Y": [[6.818, 8.191, 4.375], [10.804, 3.199, 7.917], [1.932, 4.627, 3.474], [7.149, 7.918, 8.369], [10.641, 8.766, 8.552], [7.328, 3.123, 6.85], [4.438, 2.485, 4.15], [3.682, 7.954, 8.678], [10.464, 3.879, 1.186], [2.976, 0.268, 9.254], [1.783, 8.977, 0.869], [7.464, 5.362, 2.866], [2.745, 8.938, 3.952], [1.675, 5.736, 10.209]]}}, "run_times": ["melt and quench on the learned potential PET-MAD-S 1.6 (with VASP's single points, to correct its pressure), 6 runs (96 to 99 atoms): 5,797 to 10,311 s each on 4 vCPUs (AMD EPYC).", "r²SCAN+rVV10 relaxation in VASP, 6 runs (96 to 99 atoms): 263 to 1,252 s each on 16 vCPUs (AMD EPYC, Intel Xeon).", "r²SCAN response to a field in VASP, 4 runs (96 to 99 atoms): 1,562 to 2,295 s each on 16 vCPUs (AMD EPYC, Intel Xeon).", "r²SCAN+rVV10 force constants in VASP, 4 runs (96 to 99 atoms): 520 to 931 s each on 16 vCPUs (AMD EPYC, Intel Xeon).", "r²SCAN+rVV10 elastic constants in VASP, 6 runs (96 to 99 atoms): 943 to 2,938 s each on 16 vCPUs (AMD EPYC, Intel Xeon).", "HSE06 levels in VASP, 4 runs (96 to 99 atoms): 229 to 458 s each on 16 vCPUs (AMD EPYC, Intel Xeon).", "r²SCAN optical spectrum in VASP, 4 runs (96 to 99 atoms): 640 to 1,844 s each on 16 vCPUs (AMD EPYC, Intel Xeon)."]}